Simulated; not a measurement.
{"formula": "ScAg2", "space_group": "I4/mmm", "property": "vacancy", "of": {"defect": "Ag vacancy", "charge": 0}, "method": {"name": "r²SCAN supercell, relaxed in a fixed cell", "program": "dft", "known_error": "In 25 pure metals the vacancy's energy was 0.3 eV from the measured one on average and up to 1.1 eV off; no alloy or metallic compound was checked, and of magnetic compounds only two oxides, whose O vacancies were 0.3 and 0.9 eV too high."}, "notes": ["It is in a supercell of 48 atoms that repeats every 10.0 Å.", "In the compound the chemical potential of Ag is at most its element's, and wherever it is lower, the vacancy costs less by as much."], "structure": {"cell": {"a": 3.535, "c": 8.911}, "sites": [["Sc", "2a", 0, 0, 0], ["Ag", "4e", 0, 0, 0.3331]], "relaxed_in": "r²SCAN", "starting_structure": "a calculated one from the Materials Project"}, "values": {"formation_energy_with_its_atom_put_in_its_element_eV": 1.43, "the_same_with_no_atom_moved_eV": 1.47, "element_as": "fcc Ag (space group Fm-3m)", "change_of_net_moment_muB": 0.0}, "ground_state": {"method": "r²SCAN", "program": "dft", "energy_above_hull_meV_per_atom": 0, "magnetic_order": "none"}, "notes_on_the_results": {"notes": ["Relaxing moves the nearest atoms: 5 Ag by 0.02 Å inwards; 5 Sc by 0.06 Å inwards.", "A learned potential (PET-OMat) gave DFT its first guess, and found no other low minimum by pushing the atoms around this vacancy."]}, "run_times": {"this_property": ["The learned potential PET-OMat, relaxations of a supercell with a vacancy (47 atoms, 1 defect position): 24 s on 16 vCPUs (AMD EPYC).", "r²SCAN relaxation in a fixed cell, 2 runs (16 k-points): 18 s (48 atoms, 3 steps) and 25 s (47 atoms, 4 steps) on 16 vCPUs (AMD EPYC).", "r²SCAN single point, 3 runs (47 atoms): from 28 s (16 k-points, spin-polarised) to 73 s (200 k-points) on 16 vCPUs (AMD EPYC), summing to 2.3 min.", "r²SCAN single point, 3 runs: from 2 s (3 atoms, 256 k-points) to 76 s (47 atoms, 16 k-points) on 4 vCPUs, summing to 85 s.", "Together these used 60 vCPU-minutes.", "Its runs, timed or not, include those on the perfect crystal, but not any shared ones behind its element's energy."]}}